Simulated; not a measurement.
{"material": "amorphous Hf₀.₉Si₀.₁O₂ on GaN", "family": "amorphous insulators on GaN and silicon carbide", "design": {"channel": "GaN", "host": "Hf", "guest": "Si", "share": 0.1, "nitrogen": 0}, "what": "one periodic stack of amorphous Hf₀.₉Si₀.₁O₂ and GaN(0001), with two interfaces", "formula": "Ga120Hf32H18N120O81Si4", "method": "Quenched from the melt with the learned potential PET-MAD, and partly relaxed in r²SCAN with the channel's inner planes held. The barriers use this stack's line-up, HSE06 edges for the channel, and dielectric-dependent PBE0 edges for the vibrating glass. The channel is two mirrored halves, whose backs are capped with hydrogen and face each other across a gap.", "check_against_measurements": {"summary": "Barriers for holes were compared with 18 photoemission values from three groups, mostly of simple oxides on GaN. A change of insulator within one group's values was 0.63 eV off, against 1.03 eV for predicting no change, but among the metal oxides alone it was hardly better than predicting no change. Barriers for electrons failed the same check (1.6 eV off, no better than no change), and oxynitrides, the interface's own dipole and the other properties are unchecked.", "properties": {"barrier for holes": {"bar": "missed, with an error in a change of 0.63 eV, where 0.5 was allowed and predicting no change gives 1.03", "least_change_taken_as_resolved": "0.65 eV"}}, "failed": {"barrier for electrons": "an error in a change of 1.63 eV, against a bar of 0.50 and 1.60 for predicting no change"}}, "known_limit": "Against 12 measured cases on GaN and SiC, ten of this method's conduction edges were within about 0.8 eV, as often high as low. MgO's was about 3 eV too low, and that of an oxide of Al and Ti 1.5 eV too high. So a change in the barrier for electrons between insulators was no better than predicting none.", "caveats": ["By our own rule, a cell is partly crystallised if its cations' strongest Bragg peak is over half a perfect crystal's. Glassy ones have 0.15 to 0.4 of it, and some lie between.", "The hybrid's gaps of these glasses can miss those of real films by about 2 eV either way. Silica's is 9.9 eV against a measured 8.9 (Afanas'ev and Stesmans, 2000), and MgO's barriers on GaN are 2.3 eV for holes and 0.1 for electrons, against a measured 1.2 and 2.8 (Supardan and colleagues, 2019)."], "against_photoemission": "This very pair wasn't compared. In the check's HfO₂ on GaN, the barrier for holes is 0.31 eV above the median of 2 series of measurements (whose values span 1.3 eV). This design may miss by another amount.", "quench_ps": 13.8, "partly_crystallised": false, "strongest_bragg_peak_of_the_cations": 0.258, "barriers_ev": {"electrons": 2.401, "holes": 0.92}, "r2scan_gap_at_one_k_point_ev": 2.293, "largest_force_left_ev_angstrom": 0.036, "structure_from_learned_potential": {"lattice_angstrom": [[9.567, 5.524, 0.0], [-9.567, 5.524, 0.0], [0.0, 0.0, 47.049]], "sites_fractional": [["Ga", 0.9898, 0.5007, 0.5951], ["Ga", 0.1654, 0.8326, 0.5949], ["Ga", 0.0006, 0.0014, 0.5967], ["Ga", 0.1596, 0.3336, 0.5963], ["Ga", 0.3362, 0.6658, 0.5944], ["Ga", 0.3276, 0.1703, 0.5971], ["Ga", 0.4997, 0.5, 0.5934], ["Ga", 0.6686, 0.8351, 0.5966], ["Ga", 0.4975, 0.9967, 0.594], ["Ga", 0.6605, 0.3286, 0.5982], ["Ga", 0.833, 0.6699, 0.5981], ["Ga", 0.8306, 0.1674, 0.5977], ["N", 0.1651, 0.6633, 0.5825], ["N", 0.3312, 0.004, 0.5833], ["N", 0.1629, 0.1685, 0.5826], ["N", 0.329, 0.4955, 0.5823], ["N", 0.5029, 0.8333, 0.5811], ["N", 0.4972, 0.3304, 0.5828], ["N", 0.6681, 0.669, 0.5825], ["N", 0.834, 0.0028, 0.5836], ["N", 0.6646, 0.1671, 0.5829], ["N", 0.8214, 0.4993, 0.5828], ["N", 0.9989, 0.8343, 0.5828], ["N", 0.9943, 0.3348, 0.5827], ["Ga", 0.1663, 0.6658, 0.5409], ["Ga", 0.333, 0.0011, 0.5412], ["Ga", 0.1662, 0.1668, 0.5412], ["Ga", 0.3322, 0.4989, 0.5407], ["Ga", 0.5012, 0.8334, 0.5403], ["Ga", 0.5001, 0.3322, 0.5412], ["Ga", 0.668, 0.6677, 0.5411], ["Ga", 0.8335, 0.0007, 0.5417], ["Ga", 0.6673, 0.1677, 0.5414], ["Ga", 0.8308, 0.4999, 0.5414], ["Ga", 0.9993, 0.8333, 0.5413], ["Ga", 0.999, 0.3332, 0.5413], ["N", 0.0, 0.5, 0.5275], ["N", 0.1667, 0.8333, 0.5275], ["N", 0.0, 0.0, 0.5275], ["N", 0.1667, 0.3333, 0.5275], ["N", 0.3333, 0.6667, 0.5275], ["N", 0.3333, 0.1667, 0.5275], ["N", 0.5, 0.5, 0.5275], ["N", 0.6667, 0.8333, 0.5275], ["N", 0.5, 0.0, 0.5275], ["N", 0.6667, 0.3333, 0.5275], ["N", 0.8333, 0.6667, 0.5275], ["N", 0.8333, 0.1667, 0.5275], ["Ga", 0.0, 0.5, 0.4859], ["Ga", 0.1667, 0.8333, 0.4859], ["Ga", 0.0, 0.0, 0.4859], ["Ga", 0.1667, 0.3333, 0.4859], ["Ga", 0.3333, 0.6667, 0.4859], ["Ga", 0.3333, 0.1667, 0.4859], ["Ga", 0.5, 0.5, 0.4859], ["Ga", 0.6667, 0.8333, 0.4859], ["Ga", 0.5, 0.0, 0.4859], ["Ga", 0.6667, 0.3333, 0.4859], ["Ga", 0.8333, 0.6667, 0.4859], ["Ga", 0.8333, 0.1667, 0.4859], ["N", 0.1667, 0.6667, 0.4723], ["N", 0.3333, 1.0, 0.4723], ["N", 0.1667, 0.1667, 0.4723], ["N", 0.3333, 0.5, 0.4723], ["N", 0.5, 0.8333, 0.4723], ["N", 0.5, 0.3333, 0.4723], ["N", 0.6667, 0.6667, 0.4723], ["N", 0.8333, 1.0, 0.4723], ["N", 0.6667, 0.1667, 0.4723], ["N", 0.8333, 0.5, 0.4723], ["N", 0.0, 0.8333, 0.4723], ["N", 1.0, 0.3333, 0.4723], ["Ga", 0.1667, 0.6667, 0.4307], ["Ga", 0.3333, 1.0, 0.4307], ["Ga", 0.1667, 0.1667, 0.4307], ["Ga", 0.3333, 0.5, 0.4307], ["Ga", 0.5, 0.8333, 0.4307], ["Ga", 0.5, 0.3333, 0.4307], ["Ga", 0.6667, 0.6667, 0.4307], ["Ga", 0.8333, 1.0, 0.4307], ["Ga", 0.6667, 0.1667, 0.4307], ["Ga", 0.8333, 0.5, 0.4307], ["Ga", 0.0, 0.8333, 0.4307], ["Ga", 1.0, 0.3333, 0.4307], ["N", 0.0, 0.5, 0.4171], ["N", 0.1667, 0.8333, 0.4171], ["N", 0.0, 0.0, 0.4171], ["N", 0.1667, 0.3333, 0.4171], ["N", 0.3333, 0.6667, 0.4171], ["N", 0.3333, 0.1667, 0.4171], ["N", 0.5, 0.5, 0.4171], ["N", 0.6667, 0.8333, 0.4171], ["N", 0.5, 0.0, 0.4171], ["N", 0.6667, 0.3333, 0.4171], ["N", 0.8333, 0.6667, 0.4171], ["N", 0.8333, 0.1667, 0.4171], ["Ga", 0.0, 0.5, 0.3755], ["Ga", 0.1667, 0.8333, 0.3755], ["Ga", 0.0, 0.0, 0.3755], ["Ga", 0.1667, 0.3333, 0.3755], ["Ga", 0.3333, 0.6667, 0.3755], ["Ga", 0.3333, 0.1667, 0.3755], ["Ga", 0.5, 0.5, 0.3755], ["Ga", 0.6667, 0.8333, 0.3755], ["Ga", 0.5, 0.0, 0.3755], ["Ga", 0.6667, 0.3333, 0.3755], ["Ga", 0.8333, 0.6667, 0.3755], ["Ga", 0.8333, 0.1667, 0.3755], ["N", 0.1667, 0.6667, 0.3619], ["N", 0.3333, 1.0, 0.3619], ["N", 0.1667, 0.1667, 0.3619], ["N", 0.3333, 0.5, 0.3619], ["N", 0.5, 0.8333, 0.3619], ["N", 0.5, 0.3333, 0.3619], ["N", 0.6667, 0.6667, 0.3619], ["N", 0.8333, 1.0, 0.3619], ["N", 0.6667, 0.1667, 0.3619], ["N", 0.8333, 0.5, 0.3619], ["N", 0.0, 0.8333, 0.3619], ["N", 1.0, 0.3333, 0.3619], ["H", 0.3333, 1.0, 0.3403], ["H", 0.1667, 0.1667, 0.3403], ["H", 0.3333, 0.5, 0.3403], ["H", 0.5, 0.8333, 0.3403], ["H", 0.6667, 0.6667, 0.3403], ["H", 0.6667, 0.1667, 0.3403], ["H", 0.8333, 0.5, 0.3403], ["H", 0.0, 0.8333, 0.3403], ["H", 1.0, 0.3333, 0.3403], ["Ga", 0.0001, 0.4986, 0.9992], ["Ga", 0.1671, 0.8365, 0.9974], ["Ga", 0.9978, 0.9978, 0.0027], ["Ga", 0.1653, 0.3357, 0.0005], ["Ga", 0.333, 0.6667, 0.0005], ["Ga", 0.3337, 0.1666, 0.9999], ["Ga", 0.494, 0.4977, 0.9974], ["Ga", 0.6646, 0.8391, 0.9961], ["Ga", 0.499, 0.0009, 0.0007], ["Ga", 0.6679, 0.3303, 0.9999], ["Ga", 0.833, 0.6671, 0.0065], ["Ga", 0.8372, 0.1667, 0.0013], ["N", 0.166, 0.6685, 0.0121], ["N", 0.3325, 0.0004, 0.014], ["N", 0.1675, 0.1683, 0.0135], ["N", 0.3346, 0.5021, 0.0144], ["N", 0.4995, 0.8334, 0.0131], ["N", 0.5019, 0.3359, 0.0123], ["N", 0.6639, 0.6687, 0.0105], ["N", 0.8287, 0.9956, 0.0142], ["N", 0.6678, 0.1651, 0.0142], ["N", 0.8313, 0.4991, 0.0139], ["N", 0.0004, 0.831, 0.015], ["N", 0.0005, 0.3349, 0.0149], ["Ga", 0.1667, 0.6673, 0.0543], ["Ga", 0.3331, 0.9999, 0.055], ["Ga", 0.1677, 0.1679, 0.0551], ["Ga", 0.3335, 0.5003, 0.0552], ["Ga", 0.5003, 0.8335, 0.0547], ["Ga", 0.5002, 0.3339, 0.0544], ["Ga", 0.6641, 0.6672, 0.0546], ["Ga", 0.8318, 0.999, 0.0552], ["Ga", 0.6668, 0.1661, 0.0553], ["Ga", 0.8332, 0.4982, 0.0557], ["Ga", 0.002, 0.8341, 0.0562], ["Ga", 0.0004, 0.3336, 0.0555], ["N", 0.0, 0.5, 0.0688], ["N", 0.1667, 0.8333, 0.0688], ["N", 0.0, 0.0, 0.0688], ["N", 0.1667, 0.3333, 0.0688], ["N", 0.3333, 0.6667, 0.0688], ["N", 0.3333, 0.1667, 0.0688], ["N", 0.5, 0.5, 0.0688], ["N", 0.6667, 0.8333, 0.0688], ["N", 0.5, 0.0, 0.0688], ["N", 0.6667, 0.3333, 0.0688], ["N", 0.8333, 0.6667, 0.0688], ["N", 0.8333, 0.1667, 0.0688], ["Ga", 0.0, 0.5, 0.1104], ["Ga", 0.1667, 0.8333, 0.1104], ["Ga", 0.0, 0.0, 0.1104], ["Ga", 0.1667, 0.3333, 0.1104], ["Ga", 0.3333, 0.6667, 0.1104], ["Ga", 0.3333, 0.1667, 0.1104], ["Ga", 0.5, 0.5, 0.1104], ["Ga", 0.6667, 0.8333, 0.1104], ["Ga", 0.5, 0.0, 0.1104], ["Ga", 0.6667, 0.3333, 0.1104], ["Ga", 0.8333, 0.6667, 0.1104], ["Ga", 0.8333, 0.1667, 0.1104], ["N", 0.1667, 0.6667, 0.124], ["N", 0.3333, 1.0, 0.124], ["N", 0.1667, 0.1667, 0.124], ["N", 0.3333, 0.5, 0.124], ["N", 0.5, 0.8333, 0.124], ["N", 0.5, 0.3333, 0.124], ["N", 0.6667, 0.6667, 0.124], ["N", 0.8333, 1.0, 0.124], ["N", 0.6667, 0.1667, 0.124], ["N", 0.8333, 0.5, 0.124], ["N", 0.0, 0.8333, 0.124], ["N", 1.0, 0.3333, 0.124], ["Ga", 0.1667, 0.6667, 0.1656], ["Ga", 0.3333, 1.0, 0.1656], ["Ga", 0.1667, 0.1667, 0.1656], ["Ga", 0.3333, 0.5, 0.1656], ["Ga", 0.5, 0.8333, 0.1656], ["Ga", 0.5, 0.3333, 0.1656], ["Ga", 0.6667, 0.6667, 0.1656], ["Ga", 0.8333, 1.0, 0.1656], ["Ga", 0.6667, 0.1667, 0.1656], ["Ga", 0.8333, 0.5, 0.1656], ["Ga", 0.0, 0.8333, 0.1656], ["Ga", 1.0, 0.3333, 0.1656], ["N", 0.0, 0.5, 0.1792], ["N", 0.1667, 0.8333, 0.1792], ["N", 0.0, 0.0, 0.1792], ["N", 0.1667, 0.3333, 0.1792], ["N", 0.3333, 0.6667, 0.1792], ["N", 0.3333, 0.1667, 0.1792], ["N", 0.5, 0.5, 0.1792], ["N", 0.6667, 0.8333, 0.1792], ["N", 0.5, 0.0, 0.1792], ["N", 0.6667, 0.3333, 0.1792], ["N", 0.8333, 0.6667, 0.1792], ["N", 0.8333, 0.1667, 0.1792], ["Ga", 0.0, 0.5, 0.2208], ["Ga", 0.1667, 0.8333, 0.2208], ["Ga", 0.0, 0.0, 0.2208], ["Ga", 0.1667, 0.3333, 0.2208], ["Ga", 0.3333, 0.6667, 0.2208], ["Ga", 0.3333, 0.1667, 0.2208], ["Ga", 0.5, 0.5, 0.2208], ["Ga", 0.6667, 0.8333, 0.2208], ["Ga", 0.5, 0.0, 0.2208], ["Ga", 0.6667, 0.3333, 0.2208], ["Ga", 0.8333, 0.6667, 0.2208], ["Ga", 0.8333, 0.1667, 0.2208], ["N", 0.1667, 0.6667, 0.2344], ["N", 0.3333, 1.0, 0.2344], ["N", 0.1667, 0.1667, 0.2344], ["N", 0.3333, 0.5, 0.2344], ["N", 0.5, 0.8333, 0.2344], ["N", 0.5, 0.3333, 0.2344], ["N", 0.6667, 0.6667, 0.2344], ["N", 0.8333, 1.0, 0.2344], ["N", 0.6667, 0.1667, 0.2344], ["N", 0.8333, 0.5, 0.2344], ["N", 0.0, 0.8333, 0.2344], ["N", 1.0, 0.3333, 0.2344], ["H", 0.3333, 1.0, 0.2561], ["H", 0.1667, 0.1667, 0.2561], ["H", 0.3333, 0.5, 0.2561], ["H", 0.5, 0.8333, 0.2561], ["H", 0.6667, 0.6667, 0.2561], ["H", 0.6667, 0.1667, 0.2561], ["H", 0.8333, 0.5, 0.2561], ["H", 0.0, 0.8333, 0.2561], ["H", 1.0, 0.3333, 0.2561], ["Hf", 0.5305, 0.6706, 0.6581], ["O", 0.5104, 0.5153, 0.6845], ["O", 0.9367, 0.5225, 0.6937], ["O", 0.7143, 0.5281, 0.7304], ["Hf", 0.7778, 0.6803, 0.8284], ["O", 0.376, 0.1619, 0.7387], ["Si", 0.424, 0.2917, 0.7179], ["Hf", 0.1588, 0.0182, 0.9366], ["Hf", 0.491, 0.8919, 0.7151], ["O", 0.7054, 0.3099, 0.7613], ["O", 0.0575, 0.3111, 0.8376], ["O", 0.1352, 0.1161, 0.7862], ["O", 0.8157, 0.1781, 0.6367], ["O", 0.293, 0.8097, 0.7365], ["O", 0.4937, 0.0069, 0.9108], ["O", 0.1807, 0.3769, 0.9627], ["Hf", 0.8642, 0.8526, 0.6651], ["O", 0.8997, 0.7797, 0.86], ["O", 0.9581, 0.6424, 0.7508], ["O", 0.6542, 0.8648, 0.9564], ["O", 0.8616, 0.1677, 0.9629], ["O", 0.4878, 0.7248, 0.7427], ["O", 0.3134, 0.2109, 0.6363], ["O", 0.4438, 0.4266, 0.735], ["O", 0.3423, 0.1617, 0.9603], ["O", 0.8984, 0.3756, 0.8067], ["Hf", 0.8766, 0.1355, 0.7058], ["O", 0.9731, 0.0348, 0.6874], ["Hf", 0.2848, 0.0849, 0.7747], ["O", 0.3119, 0.9209, 0.7871], ["O", 0.8635, 0.0835, 0.7934], ["O", 0.1869, 0.7956, 0.6869], ["O", 0.8424, 0.836, 0.9126], ["Hf", 0.3268, 0.8052, 0.6576], ["Hf", 0.1008, 0.7898, 0.725], ["O", 0.7421, 0.4779, 0.8403], ["Hf", 0.0962, 0.4914, 0.8232], ["O", 0.2177, 0.599, 0.79], ["Hf", 0.4855, 0.3471, 0.6594], ["O", 0.8588, 0.6073, 0.9], ["O", 0.9628, 0.4736, 0.962], ["Hf", 0.5111, 0.7784, 0.8524], ["O", 0.4482, 0.992, 0.6838], ["Hf", 0.777, 0.3846, 0.7183], ["O", 0.3014, 0.6185, 0.8542], ["O", 0.9878, 0.979, 0.9647], ["O", 0.8051, 0.1209, 0.9124], ["Hf", 0.7531, 0.1402, 0.7661], ["O", 0.6648, 0.1412, 0.8069], ["O", 0.9586, 0.7789, 0.6908], ["Hf", 0.9477, 0.9708, 0.772], ["Hf", 0.1364, 0.1828, 0.6627], ["Hf", 0.2957, 0.9363, 0.8844], ["O", 0.4671, 0.1998, 0.8022], ["Hf", 0.8501, 0.313, 0.9384], ["O", 0.5157, 0.5048, 0.6326], ["Hf", 0.8561, 0.1739, 0.8298], ["O", 0.3515, 0.6611, 0.9597], ["O", 0.9299, 0.4878, 0.6327], ["O", 0.7435, 0.5497, 0.7883], ["O", 0.1603, 0.8678, 0.9603], ["O", 0.2956, 0.5092, 0.9147], ["Hf", 0.4431, 0.0142, 0.8204], ["O", 0.8682, 0.7027, 0.6378], ["Hf", 0.5022, 0.1603, 0.9369], ["Hf", 0.5871, 0.6273, 0.7243], ["O", 0.4951, 0.9716, 0.6327], ["O", 0.0607, 0.1071, 0.9185], ["Hf", 0.8363, 0.4474, 0.8774], ["O", 0.433, 0.7395, 0.685], ["O", 0.0927, 0.8695, 0.9008], ["O", 0.8725, 0.2754, 0.7344], ["O", 0.7734, 0.7516, 0.7509], ["O", 0.6816, 0.0089, 0.6915], ["Hf", 0.483, 0.8356, 0.9333], ["O", 0.4887, 0.9963, 0.9611], ["O", 0.7978, 0.2717, 0.684], ["O", 0.557, 0.8216, 0.8954], ["O", 0.5657, 0.3078, 0.6992], ["O", 0.6093, 0.6871, 0.8368], ["O", 0.7629, 0.251, 0.8574], ["O", 0.9774, 0.4234, 0.9041], ["O", 0.0147, 0.0117, 0.6364], ["Si", 0.3206, 0.499, 0.9484], ["O", 0.1032, 0.9403, 0.748], ["Hf", 0.1828, 0.5641, 0.8906], ["O", 0.6908, 0.7616, 0.6901], ["Hf", 0.3687, 0.768, 0.7741], ["O", 0.3895, 0.6864, 0.632], ["O", 0.0614, 0.2897, 0.6878], ["Hf", 0.6934, 0.3472, 0.8031], ["O", 0.2745, 0.7562, 0.9047], ["O", 0.479, 0.9559, 0.8597], ["O", 0.3152, 0.2465, 0.6896], ["O", 0.3333, 0.1011, 0.9085], ["O", 0.6077, 0.2815, 0.6387], ["Hf", 0.9979, 0.3905, 0.6601], ["Hf", 0.012, 0.6687, 0.6616], ["O", 0.1214, 0.3206, 0.6356], ["Si", 0.9203, 0.7736, 0.894], ["O", 0.4747, 0.8416, 0.8113], ["Hf", 0.6654, 0.0824, 0.8834], ["O", 0.8934, 0.829, 0.8011], ["O", 0.7359, 0.0006, 0.8528], ["O", 0.2815, 0.9842, 0.8449], ["O", 0.6699, 0.2977, 0.9611], ["O", 0.0322, 0.5543, 0.8572], ["O", 0.1723, 0.8114, 0.6333], ["O", 0.4591, 0.4953, 0.9588], ["O", 0.6838, 0.2785, 0.9074], ["Hf", 0.6334, 0.1206, 0.6603], ["O", 0.8495, 0.0358, 0.7421], ["Hf", 0.8727, 0.0059, 0.9338], ["Si", 0.8063, 0.6255, 0.7576], ["O", 0.6957, 0.8216, 0.636], ["O", 0.154, 0.5851, 0.6603], ["O", 0.5719, 0.9973, 0.7516]]}, "structure_after_r2scan": {"lattice_angstrom": [[9.567, 5.524, 0.0], [-9.567, 5.524, 0.0], [0.0, 0.0, 47.049]], "sites_fractional": [["Ga", 0.9915, 0.5002, 0.5955], ["Ga", 0.1669, 0.8314, 0.5953], ["Ga", 0.0023, 0.0002, 0.5968], ["Ga", 0.1624, 0.3317, 0.5955], ["Ga", 0.3378, 0.6655, 0.5947], ["Ga", 0.33, 0.1695, 0.5971], ["Ga", 0.5013, 0.4994, 0.5934], ["Ga", 0.6699, 0.8339, 0.5969], ["Ga", 0.5005, 0.9973, 0.5948], ["Ga", 0.6627, 0.3285, 0.5984], ["Ga", 0.8349, 0.6692, 0.5983], ["Ga", 0.8313, 0.1658, 0.5978], ["N", 0.1664, 0.6624, 0.5825], ["N", 0.3332, 0.0027, 0.5835], ["N", 0.1649, 0.1669, 0.5823], ["N", 0.3311, 0.4956, 0.5822], ["N", 0.5045, 0.8335, 0.5814], ["N", 0.4993, 0.33, 0.5827], ["N", 0.6699, 0.6684, 0.5826], ["N", 0.8354, 0.0017, 0.5837], ["N", 0.6665, 0.1671, 0.583], ["N", 0.8239, 0.4989, 0.583], ["N", 0.0007, 0.8332, 0.5828], ["N", 0.996, 0.334, 0.583], ["Ga", 0.1665, 0.6657, 0.5411], ["Ga", 0.3334, 0.0009, 0.5415], ["Ga", 0.1664, 0.1665, 0.5411], ["Ga", 0.3326, 0.4992, 0.5408], ["Ga", 0.5014, 0.8337, 0.5407], ["Ga", 0.5004, 0.3322, 0.5413], ["Ga", 0.6684, 0.6678, 0.5413], ["Ga", 0.8336, 0.0005, 0.5418], ["Ga", 0.6673, 0.1676, 0.5415], ["Ga", 0.831, 0.4999, 0.5415], ["Ga", 0.9995, 0.8331, 0.5414], ["Ga", 0.999, 0.3332, 0.5414], ["N", 0.0, 0.5, 0.5275], ["N", 0.1667, 0.8333, 0.5275], ["N", 0.0, 0.0, 0.5275], ["N", 0.1667, 0.3333, 0.5275], ["N", 0.3333, 0.6667, 0.5275], ["N", 0.3333, 0.1667, 0.5275], ["N", 0.5, 0.5, 0.5275], ["N", 0.6667, 0.8333, 0.5275], ["N", 0.5, 0.0, 0.5275], ["N", 0.6667, 0.3333, 0.5275], ["N", 0.8333, 0.6667, 0.5275], ["N", 0.8333, 0.1667, 0.5275], ["Ga", 0.0, 0.5, 0.4859], ["Ga", 0.1667, 0.8333, 0.4859], ["Ga", 0.0, 0.0, 0.4859], ["Ga", 0.1667, 0.3333, 0.4859], ["Ga", 0.3333, 0.6667, 0.4859], ["Ga", 0.3333, 0.1667, 0.4859], ["Ga", 0.5, 0.5, 0.4859], ["Ga", 0.6667, 0.8333, 0.4859], ["Ga", 0.5, 0.0, 0.4859], ["Ga", 0.6667, 0.3333, 0.4859], ["Ga", 0.8333, 0.6667, 0.4859], ["Ga", 0.8333, 0.1667, 0.4859], ["N", 0.1667, 0.6667, 0.4723], ["N", 0.3333, 1.0, 0.4723], ["N", 0.1667, 0.1667, 0.4723], ["N", 0.3333, 0.5, 0.4723], ["N", 0.5, 0.8333, 0.4723], ["N", 0.5, 0.3333, 0.4723], ["N", 0.6667, 0.6667, 0.4723], ["N", 0.8333, 1.0, 0.4723], ["N", 0.6667, 0.1667, 0.4723], ["N", 0.8333, 0.5, 0.4723], ["N", 0.0, 0.8333, 0.4723], ["N", 1.0, 0.3333, 0.4723], ["Ga", 0.1667, 0.6667, 0.4307], ["Ga", 0.3333, 1.0, 0.4307], ["Ga", 0.1667, 0.1667, 0.4307], ["Ga", 0.3333, 0.5, 0.4307], ["Ga", 0.5, 0.8333, 0.4307], ["Ga", 0.5, 0.3333, 0.4307], ["Ga", 0.6667, 0.6667, 0.4307], ["Ga", 0.8333, 1.0, 0.4307], ["Ga", 0.6667, 0.1667, 0.4307], ["Ga", 0.8333, 0.5, 0.4307], ["Ga", 0.0, 0.8333, 0.4307], ["Ga", 1.0, 0.3333, 0.4307], ["N", 0.0, 0.5, 0.4171], ["N", 0.1667, 0.8333, 0.4171], ["N", 0.0, 0.0, 0.4171], ["N", 0.1667, 0.3333, 0.4171], ["N", 0.3333, 0.6667, 0.4171], ["N", 0.3333, 0.1667, 0.4171], ["N", 0.5, 0.5, 0.4171], ["N", 0.6667, 0.8333, 0.4171], ["N", 0.5, 0.0, 0.4171], ["N", 0.6667, 0.3333, 0.4171], ["N", 0.8333, 0.6667, 0.4171], ["N", 0.8333, 0.1667, 0.4171], ["Ga", 0.0, 0.5, 0.3755], ["Ga", 0.1667, 0.8333, 0.3755], ["Ga", 0.0, 0.0, 0.3755], ["Ga", 0.1667, 0.3333, 0.3755], ["Ga", 0.3333, 0.6667, 0.3755], ["Ga", 0.3333, 0.1667, 0.3755], ["Ga", 0.5, 0.5, 0.3755], ["Ga", 0.6667, 0.8333, 0.3755], ["Ga", 0.5, 0.0, 0.3755], ["Ga", 0.6667, 0.3333, 0.3755], ["Ga", 0.8333, 0.6667, 0.3755], ["Ga", 0.8333, 0.1667, 0.3755], ["N", 0.1667, 0.6667, 0.3619], ["N", 0.3333, 1.0, 0.3619], ["N", 0.1667, 0.1667, 0.3619], ["N", 0.3333, 0.5, 0.3619], ["N", 0.5, 0.8333, 0.3619], ["N", 0.5, 0.3333, 0.3619], ["N", 0.6667, 0.6667, 0.3619], ["N", 0.8333, 1.0, 0.3619], ["N", 0.6667, 0.1667, 0.3619], ["N", 0.8333, 0.5, 0.3619], ["N", 0.0, 0.8333, 0.3619], ["N", 1.0, 0.3333, 0.3619], ["H", 0.3333, 1.0, 0.3403], ["H", 0.1667, 0.1667, 0.3403], ["H", 0.3333, 0.5, 0.3403], ["H", 0.5, 0.8333, 0.3403], ["H", 0.6667, 0.6667, 0.3403], ["H", 0.6667, 0.1667, 0.3403], ["H", 0.8333, 0.5, 0.3403], ["H", 0.0, 0.8333, 0.3403], ["H", 1.0, 0.3333, 0.3403], ["Ga", 0.0012, 0.498, 0.9992], ["Ga", 0.1684, 0.8361, 0.9974], ["Ga", 0.0, 0.9984, 0.0026], ["Ga", 0.1667, 0.3354, 0.0005], ["Ga", 0.3344, 0.6659, 0.0005], ["Ga", 0.3353, 0.1661, 0.9994], ["Ga", 0.4962, 0.4974, 0.9981], ["Ga", 0.666, 0.8385, 0.9965], ["Ga", 0.5002, 0.0, 0.0006], ["Ga", 0.6695, 0.3295, 0.9995], ["Ga", 0.8348, 0.6676, 0.0061], ["Ga", 0.8386, 0.166, 0.0012], ["N", 0.1675, 0.668, 0.0121], ["N", 0.3341, 0.0003, 0.0139], ["N", 0.1697, 0.1685, 0.0134], ["N", 0.3358, 0.5018, 0.0146], ["N", 0.5008, 0.8329, 0.0131], ["N", 0.5035, 0.3349, 0.0124], ["N", 0.6654, 0.6685, 0.0111], ["N", 0.8307, 0.9953, 0.0142], ["N", 0.6693, 0.1646, 0.0141], ["N", 0.8325, 0.499, 0.0136], ["N", 0.0022, 0.8313, 0.0149], ["N", 0.002, 0.3344, 0.0149], ["Ga", 0.1669, 0.6673, 0.0542], ["Ga", 0.3333, 1.0, 0.0549], ["Ga", 0.1681, 0.168, 0.055], ["Ga", 0.3334, 0.5002, 0.0553], ["Ga", 0.5003, 0.8335, 0.0547], ["Ga", 0.5003, 0.3336, 0.0543], ["Ga", 0.6644, 0.6673, 0.0546], ["Ga", 0.832, 0.9991, 0.0552], ["Ga", 0.6669, 0.166, 0.0552], ["Ga", 0.8332, 0.4982, 0.0555], ["Ga", 0.0021, 0.8341, 0.056], ["Ga", 0.0006, 0.3335, 0.0554], ["N", 0.0, 0.5, 0.0688], ["N", 0.1667, 0.8333, 0.0688], ["N", 0.0, 0.0, 0.0688], ["N", 0.1667, 0.3333, 0.0688], ["N", 0.3333, 0.6667, 0.0688], ["N", 0.3333, 0.1667, 0.0688], ["N", 0.5, 0.5, 0.0688], ["N", 0.6667, 0.8333, 0.0688], ["N", 0.5, 0.0, 0.0688], ["N", 0.6667, 0.3333, 0.0688], ["N", 0.8333, 0.6667, 0.0688], ["N", 0.8333, 0.1667, 0.0688], ["Ga", 0.0, 0.5, 0.1104], ["Ga", 0.1667, 0.8333, 0.1104], ["Ga", 0.0, 0.0, 0.1104], ["Ga", 0.1667, 0.3333, 0.1104], ["Ga", 0.3333, 0.6667, 0.1104], ["Ga", 0.3333, 0.1667, 0.1104], ["Ga", 0.5, 0.5, 0.1104], ["Ga", 0.6667, 0.8333, 0.1104], ["Ga", 0.5, 0.0, 0.1104], ["Ga", 0.6667, 0.3333, 0.1104], ["Ga", 0.8333, 0.6667, 0.1104], ["Ga", 0.8333, 0.1667, 0.1104], ["N", 0.1667, 0.6667, 0.124], ["N", 0.3333, 1.0, 0.124], ["N", 0.1667, 0.1667, 0.124], ["N", 0.3333, 0.5, 0.124], ["N", 0.5, 0.8333, 0.124], ["N", 0.5, 0.3333, 0.124], ["N", 0.6667, 0.6667, 0.124], ["N", 0.8333, 1.0, 0.124], ["N", 0.6667, 0.1667, 0.124], ["N", 0.8333, 0.5, 0.124], ["N", 0.0, 0.8333, 0.124], ["N", 1.0, 0.3333, 0.124], ["Ga", 0.1667, 0.6667, 0.1656], ["Ga", 0.3333, 1.0, 0.1656], ["Ga", 0.1667, 0.1667, 0.1656], ["Ga", 0.3333, 0.5, 0.1656], ["Ga", 0.5, 0.8333, 0.1656], ["Ga", 0.5, 0.3333, 0.1656], ["Ga", 0.6667, 0.6667, 0.1656], ["Ga", 0.8333, 1.0, 0.1656], ["Ga", 0.6667, 0.1667, 0.1656], ["Ga", 0.8333, 0.5, 0.1656], ["Ga", 0.0, 0.8333, 0.1656], ["Ga", 1.0, 0.3333, 0.1656], ["N", 0.0, 0.5, 0.1792], ["N", 0.1667, 0.8333, 0.1792], ["N", 0.0, 0.0, 0.1792], ["N", 0.1667, 0.3333, 0.1792], ["N", 0.3333, 0.6667, 0.1792], ["N", 0.3333, 0.1667, 0.1792], ["N", 0.5, 0.5, 0.1792], ["N", 0.6667, 0.8333, 0.1792], ["N", 0.5, 0.0, 0.1792], ["N", 0.6667, 0.3333, 0.1792], ["N", 0.8333, 0.6667, 0.1792], ["N", 0.8333, 0.1667, 0.1792], ["Ga", 0.0, 0.5, 0.2208], ["Ga", 0.1667, 0.8333, 0.2208], ["Ga", 0.0, 0.0, 0.2208], ["Ga", 0.1667, 0.3333, 0.2208], ["Ga", 0.3333, 0.6667, 0.2208], ["Ga", 0.3333, 0.1667, 0.2208], ["Ga", 0.5, 0.5, 0.2208], ["Ga", 0.6667, 0.8333, 0.2208], ["Ga", 0.5, 0.0, 0.2208], ["Ga", 0.6667, 0.3333, 0.2208], ["Ga", 0.8333, 0.6667, 0.2208], ["Ga", 0.8333, 0.1667, 0.2208], ["N", 0.1667, 0.6667, 0.2344], ["N", 0.3333, 1.0, 0.2344], ["N", 0.1667, 0.1667, 0.2344], ["N", 0.3333, 0.5, 0.2344], ["N", 0.5, 0.8333, 0.2344], ["N", 0.5, 0.3333, 0.2344], ["N", 0.6667, 0.6667, 0.2344], ["N", 0.8333, 1.0, 0.2344], ["N", 0.6667, 0.1667, 0.2344], ["N", 0.8333, 0.5, 0.2344], ["N", 0.0, 0.8333, 0.2344], ["N", 1.0, 0.3333, 0.2344], ["H", 0.3333, 1.0, 0.2561], ["H", 0.1667, 0.1667, 0.2561], ["H", 0.3333, 0.5, 0.2561], ["H", 0.5, 0.8333, 0.2561], ["H", 0.6667, 0.6667, 0.2561], ["H", 0.6667, 0.1667, 0.2561], ["H", 0.8333, 0.5, 0.2561], ["H", 0.0, 0.8333, 0.2561], ["H", 1.0, 0.3333, 0.2561], ["Hf", 0.5334, 0.6681, 0.6584], ["O", 0.5143, 0.512, 0.6843], ["O", 0.9565, 0.5479, 0.7004], ["O", 0.7169, 0.5218, 0.7319], ["Hf", 0.7819, 0.6689, 0.8289], ["O", 0.3815, 0.152, 0.738], ["Si", 0.4311, 0.2834, 0.7176], ["Hf", 0.1621, 0.013, 0.9359], ["Hf", 0.4947, 0.8887, 0.716], ["O", 0.7122, 0.3032, 0.7616], ["O", 0.0639, 0.2998, 0.8372], ["O", 0.1393, 0.1017, 0.7853], ["O", 0.8195, 0.1771, 0.6369], ["O", 0.296, 0.7975, 0.7365], ["O", 0.498, 0.003, 0.9107], ["O", 0.1855, 0.3742, 0.9626], ["Hf", 0.8683, 0.8493, 0.6652], ["O", 0.9019, 0.7688, 0.8608], ["O", 0.9568, 0.6304, 0.7544], ["O", 0.6567, 0.8611, 0.9569], ["O", 0.8652, 0.1641, 0.963], ["O", 0.4933, 0.7176, 0.7424], ["O", 0.3184, 0.2072, 0.636], ["O", 0.4484, 0.4177, 0.7345], ["O", 0.3459, 0.1584, 0.96], ["O", 0.9023, 0.3623, 0.8062], ["Hf", 0.8877, 0.1362, 0.7064], ["O", 0.9784, 0.0317, 0.6872], ["Hf", 0.2834, 0.0646, 0.7731], ["O", 0.3158, 0.9061, 0.7871], ["O", 0.8661, 0.0683, 0.7937], ["O", 0.1941, 0.7949, 0.6866], ["O", 0.8506, 0.8247, 0.9143], ["Hf", 0.3356, 0.8099, 0.658], ["Hf", 0.0964, 0.7627, 0.7246], ["O", 0.7492, 0.4678, 0.8406], ["Hf", 0.0981, 0.477, 0.8224], ["O", 0.2258, 0.5859, 0.79], ["Hf", 0.4903, 0.3462, 0.6592], ["O", 0.8698, 0.5982, 0.9006], ["O", 0.9653, 0.4692, 0.9621], ["Hf", 0.5193, 0.7722, 0.8525], ["O", 0.4559, 0.9927, 0.6847], ["Hf", 0.7922, 0.3891, 0.7198], ["O", 0.3125, 0.6124, 0.8549], ["O", 0.9937, 0.9787, 0.9648], ["O", 0.8099, 0.1141, 0.9126], ["Hf", 0.7628, 0.1345, 0.7665], ["O", 0.6717, 0.1317, 0.8072], ["O", 0.9658, 0.7798, 0.6899], ["Hf", 0.9506, 0.9572, 0.7719], ["Hf", 0.1427, 0.1761, 0.6629], ["Hf", 0.3023, 0.9308, 0.8842], ["O", 0.4717, 0.1863, 0.8015], ["Hf", 0.8562, 0.3092, 0.9382], ["O", 0.5153, 0.5023, 0.6324], ["Hf", 0.8614, 0.1614, 0.83], ["O", 0.3545, 0.6581, 0.96], ["O", 0.9343, 0.4848, 0.6334], ["O", 0.7342, 0.5367, 0.7892], ["O", 0.1634, 0.8636, 0.9601], ["O", 0.3063, 0.5081, 0.915], ["Hf", 0.4473, 0.0028, 0.82], ["O", 0.8716, 0.6986, 0.6377], ["Hf", 0.506, 0.1568, 0.9366], ["Hf", 0.5914, 0.6191, 0.7244], ["O", 0.5039, 0.9789, 0.6336], ["O", 0.0618, 0.0994, 0.9177], ["Hf", 0.8445, 0.4389, 0.877], ["O", 0.4397, 0.7415, 0.6849], ["O", 0.0995, 0.8626, 0.9007], ["O", 0.8821, 0.2735, 0.7348], ["O", 0.7762, 0.7456, 0.7516], ["O", 0.6914, 0.0174, 0.6924], ["Hf", 0.4854, 0.8316, 0.9331], ["O", 0.4913, 0.993, 0.9611], ["O", 0.8163, 0.2871, 0.6837], ["O", 0.5672, 0.8221, 0.896], ["O", 0.5739, 0.3046, 0.6987], ["O", 0.6157, 0.6784, 0.8375], ["O", 0.7738, 0.2422, 0.8578], ["O", 0.9861, 0.4164, 0.9043], ["O", 0.0188, 0.0081, 0.6361], ["Si", 0.3262, 0.4973, 0.9487], ["O", 0.1049, 0.9189, 0.7479], ["Hf", 0.191, 0.5578, 0.8902], ["O", 0.6944, 0.7568, 0.6901], ["Hf", 0.3739, 0.7557, 0.7744], ["O", 0.3918, 0.6864, 0.6321], ["O", 0.0712, 0.2865, 0.6871], ["Hf", 0.6926, 0.3349, 0.803], ["O", 0.2805, 0.7496, 0.9045], ["O", 0.4851, 0.9491, 0.8597], ["O", 0.322, 0.2403, 0.6894], ["O", 0.3377, 0.0961, 0.9082], ["O", 0.6152, 0.2857, 0.6386], ["Hf", 0.0094, 0.3819, 0.6581], ["Hf", 0.0176, 0.6648, 0.6617], ["O", 0.1279, 0.3143, 0.6348], ["Si", 0.9269, 0.7635, 0.8946], ["O", 0.4802, 0.8307, 0.8116], ["Hf", 0.6707, 0.0736, 0.8835], ["O", 0.8993, 0.8141, 0.801], ["O", 0.7398, 0.9892, 0.8531], ["O", 0.2861, 0.9739, 0.8446], ["O", 0.6719, 0.2941, 0.9611], ["O", 0.0405, 0.5438, 0.8568], ["O", 0.176, 0.8069, 0.6334], ["O", 0.4641, 0.4942, 0.9596], ["O", 0.6909, 0.2736, 0.9072], ["Hf", 0.6421, 0.1271, 0.662], ["O", 0.8627, 0.0346, 0.7419], ["Hf", 0.8751, 0.9975, 0.9337], ["Si", 0.8065, 0.6185, 0.7596], ["O", 0.6977, 0.8194, 0.636], ["O", 0.1554, 0.5783, 0.6612], ["O", 0.5805, 0.9902, 0.7525]]}, "definitions": "The barrier for holes is the channel's valence edge less the insulator's, and that for electrons is the insulator's conduction edge less the channel's. By our own rule, the glass's valence edge passes over one filled level for every 20 anions, which in oxides usually puts it 0.2 to 0.7 eV under the highest, and with nitrogen can put it further. Its conduction edge passes over up to as many empty levels that are spread over fewer than ten atoms.", "run_times": ["r²SCAN and HSE06 on the channel's crystal (4 atoms): 11 s on 16 vCPUs (Intel Xeon).", "melt, quench and vibrations of the glass with PET-MAD, 6 runs (99 atoms): 1,576 to 2,757 s each on 4 vCPUs (AMD EPYC).", "r²SCAN relaxation of the glass in the DFT code, 6 runs (99 atoms): 158 to 299 s each on 16 vCPUs (AMD EPYC, Intel Xeon).", "levels of the glass in the DFT code, once with HSE06 and twice with dielectric-dependent PBE0, 6 runs (99 atoms): 419 to 753 s each on 16 vCPUs (AMD EPYC, Intel Xeon).", "melt and quench of the insulator on the channel with PET-MAD, 10 runs (285 atoms): 712 to 1,735 s each on 16 vCPUs (AMD EPYC, Intel Xeon).", "r²SCAN relaxation of the stack in the DFT code, 10 runs (375 atoms): 466 to 1,391 s each on 16 vCPUs (AMD EPYC, Intel Xeon)."]}